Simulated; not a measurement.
{"formula": "In2Ge2O7", "space_group": "Fd-3m", "property": "point defect", "of": {"defect": "In on Ge's site"}, "method": {"name": "r²SCAN supercell at one k-point, searched from several starting structures in PBEsol, corrected for its size, and set against HSE06's band edges", "program": "VASP 6.6.1, with our DFT code for the band edges and the permittivity, and pydefect 0.10.1 for the correction", "known_error": "This sort of defect wasn't checked systematically, but donors' levels deeper than 0.1 eV were 0.4 eV from measured ones on average, and anion vacancies' 0.6 eV, and localised holes were up to 0.8 eV too deep; formation energies were 0.5 eV off for Schottky and Frenkel pairs, nearly all in halides, and a like calculation of neutral oxygen vacancies was 0.8 eV off."}, "notes": ["O₂ is taken as no richer than at 1000 K and 1 bar, and all else is at 0 K.", "The remaining notes are on the crystal's structure and ground state.", "The gap of an oxide of Zn, Cd, In or tetravalent Sn in r²SCAN is often half the real one."], "caution": "Some of these results are doubtful; see the notes after them.", "structure": {"origin_choice": 2, "cell": {"a": 9.738}, "sites": [["In", "16c", 0, 0, 0], ["Ge", "16d", 0.5, 0.5, 0.5], ["O", "8a", 0.125, 0.125, 0.125], ["O", "48f", 0.4214, 0.125, 0.125]], "relaxed_in": "r²SCAN", "starting_structure": "a calculated one from the Materials Project"}, "values": {"host_band_gap_eV": 3.09, "stable_charges": [1, 0, -1], "further_charges_may_be_stable": true, "transition_levels": [{"charges": "+1/0", "above_valence_band_eV": 1.09, "below_conduction_band_eV": 2.0}, {"charges": "0/-1", "above_valence_band_eV": 1.16, "below_conduction_band_eV": 1.93, "kind": "hole localised at the defect"}], "formation_energy_with_fermi_level_at_valence_band_top_eV": {"+1": 2.11, "0": 3.2, "-1": 4.36}, "formation_energy_with_fermi_level_in_mid_gap_eV": 2.81, "growth_for_these_energies": {"favours_the_defect": "most", "chemical_potentials_from_elements_at_0_K_eV": {"In": -2.98, "Ge": -3.3}, "in_equilibrium_with": ["O₂ gas at 1000 K and 1 bar", "solid In₂O₃ from the Materials Project"]}, "opposite_growth": {"chemical_potentials_from_elements_at_0_K_eV": {"In": -0.58, "Ge": 0.0}, "in_equilibrium_with": ["elemental Ge", "solid GeO₂ from the Materials Project"], "adds_to_formation_energy_eV": 0.91}, "unpaired_electrons": {"+1": 0, "0": 1, "-1": 0}, "capture_of_a_carrier": {"charge_before": 0, "captures": "electron", "zero_phonon_line_eV": 1.93, "relaxation_energy_eV": 0.98, "mean_phonon_energy_meV": 62, "huang_rhys_factor": 15.7, "classical_barrier_to_nonradiative_capture_eV": 0.23, "emission_peak_if_radiative_eV": 0.95, "emission_width_at_300_K_eV": 0.63}}, "ground_state": {"method": "r²SCAN", "program": "our DFT code", "energy_above_hull_meV_per_atom": 0, "magnetic_order": "none"}, "notes_on_the_results": {"notes": ["Charges from +3 to −1 were calculated, in a supercell of 88 atoms whose images lie 9.7 Å apart. There, at one mean-value k-point, away from Γ, VASP relaxed 15 defect structures with PBEsol, and then, with r²SCAN, the best at each charge that the defect held. A relaxation stops, often at its first step in the second functional, once it is predicted to gain under 4 meV more in the first or 8 meV in the second, and that gain is counted. One that runs out of steps may have up to 50 meV left. The size correction (after Kumagai and Oba) uses a static permittivity of 19.8.", "Aligned by the mean electrostatic potential, HSE06's valence-band top lies 0.80 eV below r²SCAN's, and its conduction-band bottom 0.21 eV above r²SCAN's, whose gap is 2.07 eV with the supercell's settings. Unless it is said below, a deep level stays put while those edges move, so its depth changes by that edge's shift.", "At the level (0/−1) the hole is localised on a pair of O that were 2.46 Å apart. Its energy is taken from the orbital that it empties, in the distorted cell with that orbital filled, since r²SCAN would spread it out, and moves with the valence-band top from r²SCAN to HSE06.", "At a charge of −1, it has 6 O at 2.07 Å, where Ge had 6 O at 1.88 Å. At a charge of +1, it has 7 O at 2.07 to 2.35 Å, where Ge had 6 O at 1.88 Å, and lies 0.4 Å off the site, and 2 O atoms have moved 1.1 to 1.4 Å off their sites, and two O have formed a bond of 1.48 Å. At a charge of 0 the defect has the localised hole. It is shared by two O, which close from 2.46 to 2.30 Å and hold 42% and 25% of its orbital.", "At a charge of 0 the defect can capture an electron from the conduction-band bottom, which frees 1.93 eV. The atoms then move, by 2.6 amu^½ Å in mass-weighted distance, and give 0.98 eV to phonons, so the emission peaks at 0.95 eV. Of that relaxation, 0.37 eV is the correction for the cell's size, mostly for the ions' polarisation beyond it. The motion and its forces are only those within the cell. By the forces that set off that motion, the phonons' mean energy is 62 meV, and so the Huang–Rhys factor is 16. That makes the band 0.58 eV wide at half its height in the cold, and 0.63 eV at 300 K. The two states' parabolas cross 0.23 eV up, which is the classical barrier to capture without light. Any error in HSE06's gap passes into these energies. Stiff modes rule the phonons' mean energy, so the Huang–Rhys factor is a lower bound. In our tests in GaN, this method's emission peaks were 0.15 to 0.9 eV too low.", "These further numbers aren't settled. A state at a charge of +2 isn't counted, since this method can't put a further, loosely held hole on the same footing as the trapped first one. If it is counted, then by r²SCAN's own states, at +3, +2, +1, 0 and −1, without the trapped one, (+2/+1) lies 1.04 eV above the valence-band top.", "By this method a hole also traps itself in the perfect crystal, by 0.65 eV, so no more than the rest of its depth binds it to the defect.", "The charge 0 is stable by only 0.04 eV, which is within this method's error, so it may not be stable at all. This In has no valence electron left to give once the defect's charge is −1, so at +1 the further holes are on the host's atoms. Only the nearest neighbours are listed, so longer bonds may be left out. HSE06 often makes so wide a gap too narrow, by a few tenths of an eV or, in the widest, by over 2 eV, so levels may lie further from one edge or both than is given, and one just inside the true gap may be missed. The edges' error also passes into the formation energies of charged states, and of those with a shallow or localised carrier."]}, "run_times": {"this_property": ["Our DFT code, r²SCAN single point (22 atoms, 4×4×4 k-mesh): 5 s on 4 vCPUs (AMD EPYC 9R45).", "Our DFT code, HSE06 single point with band energies (22 atoms, 4×4×4 k-mesh, bands at 1 k-point): 37 s on 16 vCPUs (AMD EPYC).", "Our DFT code, r²SCAN single point with band energies (22 atoms, 5×5×5 k-mesh, bands at 4 k-points): 7 s on 4 vCPUs (AMD EPYC 9R45).", "Our DFT code, r²SCAN DFPT Γ-point phonons, permittivity and Born charges with their ground state (22 atoms, 4×4×4 k-mesh, further k-points of its own for the field's response): 2.2 min on 4 vCPUs (Intel Xeon).", "pydefect, finite-size charge corrections, 23 runs: 2 to 3 s each on 4 vCPUs (AMD EPYC), summing to 51 s.", "Its runs, timed or not, include those on the perfect crystal, and any on an element, but not those behind its hull of competing phases."]}}